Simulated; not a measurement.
{"property": "hyperfine couplings of a paramagnetic defect, as ESR and ENDOR would see them", "host": "α-Al₂O₃", "formula": "Al2O3", "defect": "Mg on a site of Al next to an interstitial H", "symbol": "Mg_Al–H_i", "charge": 1, "spin_S": "1/2", "method": "Every coupling is calculated by DFT, and not measured, in the plane-wave PAW program VASP 6.6.1 (a patched build), with the tensors as in Szász, Hornos, Marsman and Gali (Phys. Rev. B 88, 075202). Each is under its method's name: the screened hybrid HSE06; DD-PBE0, an unscreened hybrid with a share of 1/ε∞ = 0.322 of exact exchange (with ε∞ from r²SCAN in our DFT code); the meta-GGA r²SCAN; or the GGA PBEsol. With less exact exchange a trapped carrier tends to spread further. The cell has 190 sites, on r²SCAN's lattice from our DFT code, with the Γ point alone, a cutoff of 405 eV and the PAW files Al_GW, H, Mg_pv and O. The starting structure and the spin came from an earlier search over sites, shapes and spins, in r²SCAN and HSE06 in our DFT code. HSE06 relaxed it at that spin, aiming at forces under 0.05 eV/Å. Each method was then made self-consistent at that one structure and spin, from HSE06's orbitals. The contact term includes VASP's perturbative term for the core's polarisation at O, which VASP finds with a GGA's potential in every method. It leaves out the frozen core's polarisation at Al and Mg. The calculation is scalar-relativistic, with no spin–orbit coupling, and so has no g shift and no orbital term. It has no vibrations either. Nuclear spins, moments and abundances are from EasySpin's table, after Stone (IAEA INDC(NDS)-0658 and 0650).", "lab_check": "For nuclei other than transition-metal guests' own, the method passed its check against 73 measured couplings of 45 centres: HSE06's median error in a coupling's size was 7%, with 65 within 30%. DD-PBE0's was 7%, r²SCAN's 10% and PBEsol's 19%. HSE06's median error in 16 measured quadrupole couplings' sizes was 8%, and 58 of 71 centres had the point group of their source's model. Signs weren't checked, and many of the measured values were read from abstracts or from others' tables. Another 8 measured centres have no finished calculation.", "known_error": "In tests in HSE06 on a few centres, the largest coupling of the atom with the most spin changed by up to 7% in a cell twice as large (5 centres, in SiC, AlN, Si₃N₄ and HfO₂), by up to 3% with a higher cutoff and finer grids (9 centres), and by under 1% when relaxed further (10). In the first two of those tests, weaker couplings changed by up to 11% and 6%. All of those were at the Γ point. For five more centres in smaller cells of InGaZnO₄, In₂O₃ and ZnO, three of them at a mean-value point, the higher cutoff and finer grids changed none by over 4%. In narrower gaps the spin reaches further, and the errors are larger: for Se⁺ in Si, in PBEsol, 512 sites on a mesh changed the nearest Si's coupling by about 20%, and a weaker one by over a factor of two. Each PAW file was tested on a few small radicals or free ions, against all-electron X2C in PySCF in the same functional, with the coupling's operator by our own code. Each isotope below has VASP's error in a for the worst test with s-like spin, and for the worst with pure p or d spin, whose a comes from polarisation alone, where there was such a test. Those errors are percentages of the all-electron HSE06 value, and a positive one lies on the side away from zero. With p or d spin, much of r²SCAN's and PBEsol's difference from HSE06 in a is this error in the core's treatment, so b and the atoms' spins compare the functionals more fairly. The field gradients weren't tested in that way. Quadrupole couplings of B, Zn, Ga, Ge and In may be somewhat off. Searching 61 defects again, with three times the random moves, found a lower state at 7 of their 183 stable charges (4%).", "definitions": "Couplings are for H = S·A·I, with the state's whole spin S, and include the sign of the isotope's magnetic moment. The isotropic part a is the contact term. The axial part b is half of the dipolar principal value of largest size, so an axial tensor has a + 2b along its axis and a − b across it. At g = 2, 28.0 MHz splits a line by 1 mT. Vzz is the electric field gradient's principal value of largest size, and η is |Vxx − Vyy|/|Vzz|. In the methods other than HSE06, b and Vzz are from the principal values whose axes lie nearest to HSE06's. An atom's spin is the net spin, in electrons, of all the space that is nearer to it than to any other atom, so a vacancy's is shared among its neighbours. The parts by angular momentum are those within its PAW sphere, which misses much of a diffuse orbital and can take in some of a neighbour's. Places are in Å from the defect's middle. They and the axes are in the Cartesian frame of the primitive cell below. A small v is a vacancy.", "notes": ["In the search this charge was never the lowest, at any Fermi level in the gap, so it would be seen only out of equilibrium, as after light or irradiation.", "The quadrupole coupling of Al may be somewhat too small, through its PAW file."], "structure_in_HSE06": {"in_words": "One Mg lies between the sites, with 6 O at 1.89 to 2.22 Å and 1 H at 2.39 Å. One H lies between the sites, with 1 O at 0.99 Å. A 6-fold site of Al is empty, 1.42 Å from the Mg and 1.43 Å from the H. Those two atoms are 2.39 Å apart.", "atoms_as_element_x_y_z_spin": ["Mg -0.03 -0.46 -1.13 0.00", "H 0.07 0.89 0.84 0.00", "O 0.67 0.93 1.62 0.00", "O -0.99 1.07 -0.49 0.01", "O -0.88 -2.04 -0.55 0.01", "O 1.78 -0.30 -0.58 0.00", "O 0.67 -1.70 1.73 0.03", "O 0.82 -1.75 -2.64 0.00", "O -1.62 -0.51 -2.64 0.00", "O -1.65 -0.38 1.79 0.78", "O 0.67 0.99 -2.65 0.00", "Al -0.07 2.40 2.53 0.00", "Al 2.37 0.92 0.73 0.00", "O 1.61 2.21 -0.55 0.00", "O -1.70 2.45 1.63 0.00", "Al -0.02 -0.48 2.93 -0.01", "Al -2.46 1.01 0.73 0.00", "Al -0.04 -0.43 -3.70 0.00"]}, "spin_on_all_atoms_by_element": {"HSE06": {"Al": -0.02, "H": 0.0, "Mg": 0.0, "O": 1.02}, "DD-PBE0": {"Al": -0.02, "H": 0.0, "Mg": 0.0, "O": 1.02}, "r²SCAN": {"Al": -0.02, "H": 0.0, "Mg": 0.0, "O": 1.02}, "PBEsol": {"Al": -0.01, "H": 0.0, "Mg": 0.0, "O": 1.01}}, "isotopes": {"¹H": {"I": "1/2", "γ/2π_MHz/T": 42.577, "natural_abundance_percent": 99.9885, "tests_on_radicals": {"with s-like spin": {"all_electron_a_in_HSE06_MHz": 1440, "VASP's_error_percent": {"HSE06": 0, "r²SCAN": 1, "PBEsol": 0}}}}, "²⁵Mg": {"I": "5/2", "γ/2π_MHz/T": -2.608, "Q_barn": 0.199, "natural_abundance_percent": 10.0, "tests_on_radicals": {"with s-like spin": {"all_electron_a_in_HSE06_MHz": -177, "VASP's_error_percent": {"HSE06": 0, "r²SCAN": -6, "PBEsol": 0}}, "VASP's_error_in_b_in_HSE06_percent": 1}}, "¹⁷O": {"I": "5/2", "γ/2π_MHz/T": -5.774, "Q_barn": -0.0256, "natural_abundance_percent": 0.038, "tests_on_radicals": {"with s-like spin": {"all_electron_a_in_HSE06_MHz": -275, "VASP's_error_percent": {"HSE06": 3, "r²SCAN": 15, "PBEsol": 6}}, "with pure p spin": {"all_electron_a_in_HSE06_MHz": -58.8, "VASP's_error_percent": {"HSE06": 5, "r²SCAN": 69, "PBEsol": 19}}, "VASP's_error_in_b_in_HSE06_percent": 2}}, "²⁷Al": {"I": "5/2", "γ/2π_MHz/T": 11.103, "Q_barn": 0.1466, "natural_abundance_percent": 100.0, "tests_on_radicals": {"with s-like spin": {"all_electron_a_in_HSE06_MHz": 640, "VASP's_error_percent": {"HSE06": -1, "r²SCAN": -5, "PBEsol": 0}}, "with pure p spin": {"all_electron_a_in_HSE06_MHz": -118, "VASP's_error_percent": {"HSE06": 4, "r²SCAN": 11, "PBEsol": -4}}, "VASP's_error_in_b_in_HSE06_percent": 0}}}, "about_the_shells": "No symmetry was imposed on the runs. The approximate point group has those of the crystal's operations that keep the nearby atoms within 0.07 Å (0.2 Å in a flexible network, if its bonds match), and the main spins and their couplings within 15%, in HSE06 or on a mesh if one was run. Spins and tensors are averaged over it, since the supercell and its k-point often have less symmetry than the defect. Where they split like nuclei by more than that, the group found is too low. A shell is the nuclei of one element that lie about as far from the defect's middle and whose principal values match within about 5% of the largest, by symmetry or by chance. Its values are their mean, and its place, neighbours and axis are those of one of them. Only the defect's own atoms, those with the most spin and the most strongly coupled are given, and none that lies nearly as close to the defect's image in the next cell. The values are for one frozen structure, whose spin can be gathered on fewer atoms than ESR finds. A real centre that hops or tunnels between like distortions shows their average, and one on another of the host's sites may differ.", "approximate_point_group": "C1", "shells": [{"nucleus": "¹H", "count": 1, "role": "the defect's own", "place_Å": "0.07 0.89 0.84", "from_the_nearest_atom_with_the_most_spin_Å": 2.35, "neighbours": "1 O at 0.99 Å", "spin_on_each_atom": {"HSE06": 0.0, "DD-PBE0": 0.0, "r²SCAN": 0.0, "PBEsol": 0.0}, "isotropic_a_MHz": {"HSE06": 0.25, "DD-PBE0": 0.29, "r²SCAN": 0.27, "PBEsol": 0.1}, "axial_b_MHz": {"HSE06": 4.62, "DD-PBE0": 4.85, "r²SCAN": 4.09, "PBEsol": 3.34}, "principal_values_in_HSE06_MHz": [9.49, -4.49, -4.25], "axis_of_b_in_HSE06": "0.72 0.59 -0.37"}, {"nucleus": "²⁵Mg", "count": 1, "role": "the defect's own", "place_Å": "-0.03 -0.46 -1.13", "from_the_nearest_atom_with_the_most_spin_Å": 3.34, "neighbours": "6 O at 1.89 to 2.22 Å", "spin_on_each_atom": {"HSE06": -0.001, "DD-PBE0": -0.001, "r²SCAN": 0.0, "PBEsol": 0.0}, "isotropic_a_MHz": {"HSE06": 0.05, "DD-PBE0": 0.07, "r²SCAN": 0.01, "PBEsol": 0.03}, "axial_b_MHz": {"HSE06": -0.11, "DD-PBE0": -0.12, "r²SCAN": -0.1, "PBEsol": -0.09}, "principal_values_in_HSE06_MHz": [-0.17, 0.17, 0.16], "axis_of_b_in_HSE06": "-0.49 -0.01 0.87", "quadrupole_coupling_eQVzz/h_MHz": {"HSE06": 14.3, "DD-PBE0": 14.2, "r²SCAN": 14.2, "PBEsol": 13.5}, "η_in_HSE06": 0.32}, {"nucleus": "¹⁷O", "count": 1, "role": "the one with the most spin in HSE06", "place_Å": "-1.65 -0.38 1.79", "neighbours": "3 Al at 1.88 to 1.99 Å", "spin_on_each_atom": {"HSE06": 0.784, "DD-PBE0": 0.826, "r²SCAN": 0.694, "PBEsol": 0.568}, "spin_in_its_sphere_in_HSE06": {"s": 0.012, "p": 0.642}, "isotropic_a_MHz": {"HSE06": -53.3, "DD-PBE0": -60.0, "r²SCAN": -91.9, "PBEsol": -26.4}, "core's_part_of_a_in_HSE06_MHz": 102, "axial_b_MHz": {"HSE06": -122, "DD-PBE0": -128, "r²SCAN": -109, "PBEsol": -87.6}, "principal_values_in_HSE06_MHz": [-297, 68.6, 68.5], "axis_of_b_in_HSE06": "-0.48 0.39 0.79", "quadrupole_coupling_eQVzz/h_MHz": {"HSE06": -12.6, "DD-PBE0": -13.5, "r²SCAN": -10.8, "PBEsol": -7.88}, "η_in_HSE06": 0.21}, {"nucleus": "¹⁷O", "count": 1, "place_Å": "-3.14 -0.53 3.75", "from_the_nearest_atom_with_the_most_spin_Å": 2.46, "neighbours": "4 Al at 1.87 to 2.03 Å", "spin_on_each_atom": {"HSE06": 0.127, "DD-PBE0": 0.107, "r²SCAN": 0.149, "PBEsol": 0.161}, "spin_in_its_sphere_in_HSE06": {"s": 0.003, "p": 0.113}, "isotropic_a_MHz": {"HSE06": -19.6, "DD-PBE0": -20.7, "r²SCAN": -24.9, "PBEsol": -11.8}, "core's_part_of_a_in_HSE06_MHz": 18.6, "axial_b_MHz": {"HSE06": -22.4, "DD-PBE0": -19.4, "r²SCAN": -25.5, "PBEsol": -26.2}, "principal_values_in_HSE06_MHz": [-64.5, 2.91, 2.8], "axis_of_b_in_HSE06": "-0.61 -0.15 0.78", "quadrupole_coupling_eQVzz/h_MHz": {"HSE06": -0.95, "DD-PBE0": -1.01, "r²SCAN": -0.97, "PBEsol": -1.06}, "η_in_HSE06": 0.79}, {"nucleus": "²⁷Al", "count": 1, "place_Å": "-2.49 -1.90 2.51", "from_the_nearest_atom_with_the_most_spin_Å": 1.88, "neighbours": "6 O at 1.83 to 1.99 Å", "spin_on_each_atom": {"HSE06": -0.008, "DD-PBE0": -0.008, "r²SCAN": -0.008, "PBEsol": -0.005}, "spin_in_its_sphere_in_HSE06": {"s": -0.003, "p": -0.005, "d": -0.001}, "isotropic_a_MHz": {"HSE06": -24.1, "DD-PBE0": -24.5, "r²SCAN": -22.0, "PBEsol": -18.6}, "axial_b_MHz": {"HSE06": 1.1, "DD-PBE0": 1.18, "r²SCAN": 0.81, "PBEsol": 0.62}, "principal_values_in_HSE06_MHz": [-25.6, -24.8, -21.9], "axis_of_b_in_HSE06": "0.51 0.73 -0.45", "quadrupole_coupling_eQVzz/h_MHz": {"HSE06": -2.64, "DD-PBE0": -2.78, "r²SCAN": -2.36, "PBEsol": -2.36}, "η_in_HSE06": 0.06}, {"nucleus": "²⁷Al", "count": 1, "place_Å": "-2.46 1.01 0.73", "from_the_nearest_atom_with_the_most_spin_Å": 1.92, "neighbours": "6 O at 1.85 to 1.95 Å", "spin_on_each_atom": {"HSE06": -0.005, "DD-PBE0": -0.005, "r²SCAN": -0.005, "PBEsol": -0.003}, "spin_in_its_sphere_in_HSE06": {"s": -0.002, "p": -0.004, "d": -0.001}, "isotropic_a_MHz": {"HSE06": -16.6, "DD-PBE0": -17.1, "r²SCAN": -16.1, "PBEsol": -13.5}, "axial_b_MHz": {"HSE06": 1.05, "DD-PBE0": 1.08, "r²SCAN": 0.83, "PBEsol": 0.74}, "principal_values_in_HSE06_MHz": [-17.7, -17.6, -14.5], "axis_of_b_in_HSE06": "-0.39 0.72 -0.58", "quadrupole_coupling_eQVzz/h_MHz": {"HSE06": 3.97, "DD-PBE0": 4.21, "r²SCAN": 3.34, "PBEsol": 2.75}, "η_in_HSE06": 0.68}, {"nucleus": "¹⁷O", "count": 1, "place_Å": "0.67 -1.70 1.73", "from_the_nearest_atom_with_the_most_spin_Å": 2.67, "neighbours": "3 Al at 1.80 to 1.84 Å", "spin_on_each_atom": {"HSE06": 0.028, "DD-PBE0": 0.023, "r²SCAN": 0.045, "PBEsol": 0.075}, "spin_in_its_sphere_in_HSE06": {"s": 0.001, "p": 0.025}, "isotropic_a_MHz": {"HSE06": -5.51, "DD-PBE0": -5.65, "r²SCAN": -8.18, "PBEsol": -5.99}, "core's_part_of_a_in_HSE06_MHz": 4.05, "axial_b_MHz": {"HSE06": -5.25, "DD-PBE0": -4.48, "r²SCAN": -7.82, "PBEsol": -11.8}, "principal_values_in_HSE06_MHz": [-16.0, -0.29, -0.22], "axis_of_b_in_HSE06": "0.79 -0.59 0.16", "quadrupole_coupling_eQVzz/h_MHz": {"HSE06": 3.75, "DD-PBE0": 3.74, "r²SCAN": 3.55, "PBEsol": 3.2}, "η_in_HSE06": 0.11}, {"nucleus": "²⁷Al", "count": 1, "place_Å": "-0.02 -0.48 2.93", "from_the_nearest_atom_with_the_most_spin_Å": 1.99, "neighbours": "6 O at 1.84 to 2.05 Å", "spin_on_each_atom": {"HSE06": -0.006, "DD-PBE0": -0.006, "r²SCAN": -0.006, "PBEsol": -0.004}, "spin_in_its_sphere_in_HSE06": {"s": -0.002, "p": -0.003, "d": -0.002}, "isotropic_a_MHz": {"HSE06": -12.8, "DD-PBE0": -12.9, "r²SCAN": -12.2, "PBEsol": -11.5}, "axial_b_MHz": {"HSE06": 0.95, "DD-PBE0": 1.02, "r²SCAN": 0.71, "PBEsol": 0.54}, "principal_values_in_HSE06_MHz": [-13.8, -13.6, -10.9], "axis_of_b_in_HSE06": "0.86 0.01 0.52", "quadrupole_coupling_eQVzz/h_MHz": {"HSE06": -5.77, "DD-PBE0": -5.94, "r²SCAN": -5.23, "PBEsol": -4.83}, "η_in_HSE06": 0.9}], "agreement_between_methods": {"about": "Each is against HSE06. The overlap is 1 − Σ|s − s′|/Σ(|s| + |s′|) over all atoms, and is 1 where their spins are the same. The counts and the mean are over the shells above that have a principal value of 5 MHz or more in HSE06, and the mean is of the changes' sizes, in the principal value whose axis lies nearest to that of HSE06's largest.", "DD-PBE0": {"overlap_of_the_atoms'_spins": 0.96, "shells_with_the_same_sign_of_a": "7 of 7", "same_strongest_shell": true, "mean_change_in_the_largest_principal_value_percent": 5}, "r²SCAN": {"overlap_of_the_atoms'_spins": 0.91, "shells_with_the_same_sign_of_a": "7 of 7", "same_strongest_shell": true, "mean_change_in_the_largest_principal_value_percent": 14}, "PBEsol": {"overlap_of_the_atoms'_spins": 0.79, "shells_with_the_same_sign_of_a": "7 of 7", "same_strongest_shell": true, "mean_change_in_the_largest_principal_value_percent": 29}}, "host_crystal": {"space_group": "R-3c", "primitive_cell_Å": ["-4.7596 0.0000 0.0000", "2.3798 -4.1219 0.0000", "-2.3798 1.3740 4.3321"], "supercell_matrix": [[-2, -3, -1], [0, 2, -1], [3, 0, -1]], "nearest_image_Å": 12.7}, "run_times": ["a rough start in PBEsol or PBEsol+U, an HSE06 relaxation, and the couplings in HSE06 and then in the three other methods, in VASP (191 atoms): 3,228 s on 16 vCPUs (Intel Xeon)."]}